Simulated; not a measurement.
{"formula": "SrEuGe2N4", "space_group": "I-4", "property": "refractive index and optical absorption", "method": {"name": "r²SCAN by independent particles, moved to HSE06's gap, without excitons, local fields, phonons or spin–orbit coupling", "program": "dft", "known_error": "We have no test on magnets, and in our tests on 54 other crystals with direct gaps over 1.2 eV, it missed the refractive index measured below the gap by 3% on average."}, "notes": ["The onsets share the error of HSE06's gap. In our tests on three rock-salt chalcogenides of divalent europium, HSE06's gap was 1 to 1.5 eV narrower than the measured one, and we have no test on its other compounds.", "The remaining notes are on the crystal's structure and ground state.", "r²SCAN can make the volume of a compound of divalent Eu 5% too small.", "r²SCAN puts europium's filled 4f states too high, so the real gap may be much wider than r²SCAN's.", "r²SCAN can choose the wrong magnetic order, or give one to a crystal that really has none."], "caution": "Some of these results are doubtful; see the notes after them.", "structure": {"cell": {"a": 5.63, "c": 7.17}, "sites": [["Sr", "2a", 0, 0, 0], ["Eu", "2c", 0, 0.5, 0.25], ["Ge", "2b", 0, 0, 0.5], ["Ge", "2d", 0, 0.5, 0.75], ["N", "8g", 0.1521, 0.2489, 0.6259]], "relaxed_in": "r²SCAN", "starting_structure": "a calculated one from the Open Quantum Materials Database"}, "values": {"refractive_index_at_long_wavelengths": 2.26, "electronic_permittivity": 5.09, "refractive_index_at_589_nm": 2.35, "refractive_index_at_589_nm_by_polarisation": {"across c": 2.39, "along c": 2.25}, "birefringence_at_long_wavelengths": 0.121, "birefringence_at_589_nm": 0.138, "abbe_number": null, "onset_of_direct_absorption_at_1_per_μm_eV": 3.01, "onset_above_band_gap_eV": 0.49, "onset_of_direct_absorption_at_10_per_μm_eV": 3.16, "direct_absorption_at_589_nm_per_μm": 0, "efficiency_of_an_ideal_solar_cell_0.5_μm_thick_by_direct_absorption_percent": 4.9}, "ground_state": {"method": "r²SCAN", "program": "dft", "energy_above_hull_meV_per_atom": 37, "magnetic_order": "ferromagnetic"}, "notes_on_the_results": {"notes": ["Every transition is moved up by 1.81 eV, which makes the least direct gap 2.58 eV, as in HSE06. The band gap in HSE06 is 2.52 eV, and without phonons nothing is absorbed between the two.", "The transition across r²SCAN's least direct gap, at Γ, is weak: its Kane energy 2|p|²/m is 0.06 eV, as a mean over polarisations (0.08 across c and 0.00 along c). That is summed over the 2 transitions within about 0.03 eV of the lowest. The first transition at that point whose mean Kane energy is 1 eV or more lies 2.40 eV higher.", "Direct absorption that is under 1 per μm, but can still matter in a thick piece, begins at the least direct gap of 2.58 eV.", "The polarisations' onsets lie close together: their spread, from where one reaches 1 per μm to where all do, is 0.04 eV.", "Up to 10 eV, the mean ε₂, smoothed by 0.1 eV, has peaks of 2.2 at 3.3 eV, 1.6 at 4.1 eV and 8.1 at 7.5 eV.", "The mean index rises by 0.0940 from 656 to 486 nm, for an Abbe number of 14.3, which doesn't count, since the crystal absorbs at or near those wavelengths.", "Sunlight (AM1.5G) offers 5.9 mA/cm² above the band gap of 2.52 eV, of which a film 500 nm thick on a mirror, with no reflection at its front, absorbs 2.4 by direct transitions. With only the radiative loss of a perfect absorber with that gap, a film's efficiency would be 4.9%. That is as uncertain as the absorption near the edge.", "The shift exceeds the gap that it corrects, so the strength of the absorption near the edge is uncertain. Where that absorption is strong, the index is uncertain too, even at long wavelengths. In a magnet one shift for all transitions is crude, and those within an ion's own shell, which colour many such crystals, are missing. r²SCAN misplaces the f levels of Eu, so the transitions from or to them are unreliable."]}, "run_times": {"this_property": ["HSE06 single point with band energies (8 atoms, 4×4×4 k-mesh, bands at 2 k-points, spin-polarised): 26 s on 16 vCPUs (Intel Xeon).", "r²SCAN single point with independent-particle optics (8 atoms, 8×8×8 k-mesh, 83 bands, k·p interpolation between the k-points, spin-polarised): 85 s on 4 vCPUs (AMD EPYC).", "r²SCAN single point with independent-particle optics (8 atoms, 8×8×8 k-mesh, 1 k-point for the optics, 29 empty bands, spin-polarised): 71 s on 4 vCPUs (AMD EPYC).", "Together these used 17 vCPU-minutes."]}}